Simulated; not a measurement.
{"material": "amorphous Al₂O₃ on GaN", "family": "amorphous insulators on GaN and silicon carbide", "design": {"channel": "GaN", "host": "Al", "guest": "Al", "share": 0.1, "nitrogen": 0}, "what": "one cell of amorphous Al₂O₃", "formula": "Al50O75", "method": "Quenched from the melt with the learned potential PET-MAD, which also gave the vibrations, and relaxed with its cell in r²SCAN (our DFT code). The gap with vibrations is from one snapshot, so its difference from the gap at rest is noisy. A gap is at Γ. It passes over one filled level for every 20 anions, and up to as many empty ones that are spread over fewer than ten atoms. Our DFT code is version 0.2.0, and VASP is version 6.6.1, in our patched build r10. PET-MAD gives forces in two ways, as the gradient of its energy and by a quicker direct prediction, which needn't agree with it. This cell was quenched with the gradient, and the glasses in the method's own check against measurements with the direct forces. The optical permittivity is from r²SCAN in VASP.", "check_against_measurements": {"summary": "Barriers for holes were compared with 18 photoemission values from three groups, mostly of simple oxides on GaN. A change of insulator within one group's values was 0.63 eV off, against 1.03 eV for predicting no change, but among the metal oxides alone it was hardly better than predicting no change. Barriers for electrons failed the same check (1.6 eV off, no better than no change), and oxynitrides, the interface's own dipole and the other properties are unchecked.", "properties": {"barrier for holes": {"bar": "missed, with an error in a change of 0.63 eV, where 0.5 was allowed and predicting no change gives 1.03", "least_change_taken_as_resolved": "0.65 eV"}}, "failed": {"barrier for electrons": "an error in a change of 1.63 eV, against a bar of 0.50 and 1.60 for predicting no change"}}, "known_limit": "Against 12 measured cases on GaN and SiC, ten of this method's conduction edges were within about 0.8 eV, as often high as low. MgO's was about 3 eV too low, and that of an oxide of Al and Ti 1.5 eV too high. So a change in the barrier for electrons between insulators was no better than predicting none.", "caveats": ["By our own rule, a cell is partly crystallised if its cations' strongest Bragg peak is over half a perfect crystal's. Glassy ones have 0.15 to 0.4 of it, and some lie between.", "The hybrid's gaps of these glasses can miss those of real films by about 2 eV either way. Silica's is 9.9 eV against a measured 8.9 (Afanas'ev and Stesmans, 2000), and MgO's barriers on GaN are 2.3 eV for holes and 0.1 for electrons, against a measured 1.2 and 2.8 (Supardan and colleagues, 2019)."], "quench_ps": 13.8, "partly_crystallised": false, "density_g_cm3": 3.122, "optical_permittivity_zz": 2.77, "gap_ev": {"r2scan": 4.47, "hse06": 5.553, "dielectric_dependent_pbe0": 7.42, "dielectric_dependent_pbe0_with_vibrations": 7.113}, "cations": {"Al": {"anions_around": 4.58, "median_bond_angstrom": 1.812}}, "largest_force_left_ev_angstrom": 0.015, "structure_from_learned_potential": {"lattice_angstrom": [[11.079, 0.0, 0.0], [0.0, 11.079, 0.0], [0.0, 0.0, 11.079]], "sites_fractional": [["Al", 0.1023, 0.5224, 0.1373], ["O", 0.8359, 0.3686, 0.1715], ["O", 0.6833, 0.6998, 0.4161], ["O", 0.7736, 0.1892, 0.33], ["O", 0.4389, 0.4416, 0.6407], ["O", 0.2644, 0.9309, 0.0438], ["O", 0.0238, 0.7831, 0.7645], ["Al", 0.7094, 0.478, 0.153], ["O", 0.5913, 0.9144, 0.5617], ["O", 0.7735, 0.0615, 0.5505], ["O", 0.4713, 0.9389, 0.7857], ["O", 0.259, 0.5692, 0.1452], ["O", 0.1142, 0.3656, 0.1478], ["O", 0.43, 0.0682, 0.6093], ["Al", 0.0293, 0.884, 0.2985], ["O", 0.6269, 0.8015, 0.8933], ["Al", 0.4006, 0.0914, 0.7748], ["Al", 0.4539, 0.8816, 0.635], ["Al", 0.2946, 0.7831, 0.9899], ["Al", 0.6112, 0.2406, 0.3148], ["O", 0.5973, 0.1518, 0.1686], ["Al", 0.9677, 0.2959, 0.7579], ["Al", 0.3104, 0.5988, 0.305], ["Al", 0.2589, 0.9587, 0.4532], ["Al", 0.2372, 0.2878, 0.6607], ["Al", 0.7118, 0.8305, 0.5015], ["Al", 0.8514, 0.3331, 0.3329], ["O", 0.6731, 0.7851, 0.1484], ["O", 0.3251, 0.267, 0.5312], ["Al", 0.3431, 0.2542, 0.231], ["Al", 0.928, 0.5306, 0.889], ["Al", 0.4893, 0.7182, 0.8448], ["O", 0.195, 0.1932, 0.9742], ["O", 0.876, 0.8, 0.9568], ["Al", 0.6909, 0.2493, 0.81], ["Al", 0.5195, 0.5801, 0.6182], ["Al", 0.9706, 0.0226, 0.0843], ["O", 0.19, 0.9101, 0.3143], ["O", 0.535, 0.5603, 0.8176], ["O", 0.1951, 0.6789, 0.3991], ["Al", 0.6084, 0.0737, 0.584], ["O", 0.9457, 0.7531, 0.3377], ["Al", 0.8397, 0.0547, 0.6915], ["O", 0.3206, 0.7475, 0.8369], ["Al", 0.4001, 0.5003, 0.0593], ["O", 0.789, 0.9623, 0.8132], ["Al", 0.731, 0.8554, 0.0152], ["O", 0.3694, 0.3429, 0.1044], ["O", 0.6167, 0.0053, 0.99], ["O", 0.2103, 0.2298, 0.3171], ["Al", 0.8011, 0.4715, 0.6356], ["Al", 0.9439, 0.903, 0.8378], ["O", 0.8482, 0.5944, 0.7513], ["Al", 0.7651, 0.751, 0.2852], ["Al", 0.0937, 0.2225, 0.0909], ["O", 0.0524, 0.5192, 0.295], ["O", 0.0023, 0.2782, 0.364], ["O", 0.395, 0.5911, 0.4924], ["O", 0.9606, 0.3689, 0.9008], ["Al", 0.8129, 0.0484, 0.395], ["O", 0.9461, 0.1866, 0.0504], ["O", 0.3421, 0.4428, 0.9161], ["Al", 0.6414, 0.4683, 0.9011], ["Al", 0.9167, 0.712, 0.6663], ["O", 0.4342, 0.7035, 0.0225], ["O", 0.9939, 0.6223, 0.5527], ["O", 0.453, 0.2693, 0.3358], ["O", 0.7258, 0.3977, 0.7592], ["Al", 0.1977, 0.0341, 0.9378], ["Al", 0.3363, 0.4318, 0.5099], ["O", 0.6225, 0.1125, 0.7441], ["O", 0.9856, 0.9999, 0.7049], ["O", 0.1548, 0.0598, 0.515], ["O", 0.0408, 0.9888, 0.94], ["O", 0.8233, 0.8161, 0.606], ["Al", 0.1614, 0.6968, 0.8072], ["O", 0.2399, 0.0309, 0.7797], ["O", 0.4926, 0.7281, 0.6742], ["Al", 0.5098, 0.7643, 0.1572], ["O", 0.0754, 0.5569, 0.8151], ["Al", 0.7132, 0.1119, 0.0668], ["O", 0.3687, 0.0334, 0.3736], ["O", 0.7816, 0.4835, 0.9826], ["Al", 0.0031, 0.7504, 0.0377], ["O", 0.1015, 0.219, 0.706], ["O", 0.344, 0.2606, 0.7774], ["O", 0.3187, 0.8494, 0.5497], ["Al", 0.0819, 0.1354, 0.3491], ["O", 0.5829, 0.1682, 0.4643], ["Al", 0.4832, 0.0614, 0.079], ["O", 0.4181, 0.1242, 0.9377], ["O", 0.2732, 0.4476, 0.3581], ["Al", 0.1221, 0.063, 0.672], ["O", 0.6605, 0.5324, 0.5642], ["O", 0.4564, 0.9158, 0.1633], ["Al", 0.7059, 0.5341, 0.4011], ["O", 0.1442, 0.7397, 0.9688], ["O", 0.7542, 0.9048, 0.3602], ["O", 0.0873, 0.0902, 0.1846], ["O", 0.1965, 0.4285, 0.6012], ["O", 0.6521, 0.4032, 0.302], ["O", 0.5689, 0.4955, 0.0611], ["O", 0.0078, 0.8679, 0.1445], ["O", 0.8287, 0.4408, 0.4536], ["Al", 0.6245, 0.9582, 0.8341], ["Al", 0.3397, 0.2722, 0.9559], ["O", 0.5534, 0.3295, 0.8698], ["Al", 0.4209, 0.1624, 0.4597], ["Al", 0.1293, 0.3724, 0.3175], ["O", 0.7666, 0.5925, 0.2479], ["Al", 0.2807, 0.695, 0.536], ["O", 0.9899, 0.5898, 0.047], ["O", 0.1986, 0.6504, 0.6572], ["O", 0.3501, 0.1166, 0.1558], ["Al", 0.4399, 0.4117, 0.7938], ["O", 0.9573, 0.4125, 0.6545], ["O", 0.8135, 0.9917, 0.0917], ["Al", 0.0817, 0.5236, 0.6551], ["Al", 0.0352, 0.6372, 0.3998], ["Al", 0.3126, 0.9755, 0.2158], ["O", 0.4398, 0.6754, 0.2636], ["O", 0.8434, 0.2004, 0.7486], ["Al", 0.8608, 0.3214, 0.0191], ["O", 0.738, 0.2307, 0.9664], ["O", 0.9687, 0.0178, 0.3671]]}, "structure_after_r2scan": {"lattice_angstrom": [[11.066, -0.026, 0.023], [-0.026, 11.271, -0.208], [0.023, -0.208, 10.875]], "sites_fractional": [["Al", 0.1025, 0.5225, 0.1353], ["O", 0.8352, 0.3686, 0.1723], ["O", 0.6876, 0.7008, 0.4198], ["O", 0.7752, 0.1904, 0.3318], ["O", 0.4397, 0.4382, 0.6374], ["O", 0.2658, 0.9354, 0.0422], ["O", 0.0252, 0.7824, 0.7641], ["Al", 0.7075, 0.4754, 0.1518], ["O", 0.5909, 0.912, 0.5621], ["O", 0.772, 0.0549, 0.5497], ["O", 0.4703, 0.9425, 0.784], ["O", 0.2623, 0.5644, 0.1449], ["O", 0.1111, 0.3674, 0.1433], ["O", 0.4324, 0.0738, 0.6082], ["Al", 0.0293, 0.8857, 0.3018], ["O", 0.6269, 0.8057, 0.8887], ["Al", 0.3985, 0.0903, 0.7729], ["Al", 0.4562, 0.8728, 0.6364], ["Al", 0.2956, 0.7885, 0.989], ["Al", 0.6118, 0.2431, 0.317], ["O", 0.5977, 0.1557, 0.1694], ["Al", 0.9662, 0.2974, 0.754], ["Al", 0.3153, 0.598, 0.3078], ["Al", 0.2616, 0.9571, 0.4544], ["Al", 0.2341, 0.2875, 0.6597], ["Al", 0.717, 0.8328, 0.5046], ["Al", 0.8525, 0.3322, 0.3331], ["O", 0.6737, 0.7849, 0.1471], ["O", 0.3216, 0.2653, 0.5291], ["Al", 0.345, 0.2555, 0.2342], ["Al", 0.9267, 0.5291, 0.8918], ["Al", 0.49, 0.7176, 0.8488], ["O", 0.1953, 0.1905, 0.9748], ["O", 0.8755, 0.8008, 0.9546], ["Al", 0.6911, 0.2496, 0.8076], ["Al", 0.5194, 0.5763, 0.6229], ["Al", 0.9691, 0.0223, 0.0865], ["O", 0.1912, 0.9084, 0.3118], ["O", 0.5351, 0.5603, 0.8152], ["O", 0.1982, 0.679, 0.3998], ["Al", 0.6058, 0.0704, 0.5823], ["O", 0.9512, 0.7545, 0.3404], ["Al", 0.8377, 0.0539, 0.6942], ["O", 0.3194, 0.7496, 0.8334], ["Al", 0.398, 0.491, 0.0637], ["O", 0.7898, 0.9654, 0.8178], ["Al", 0.7312, 0.8579, 0.0143], ["O", 0.3708, 0.3394, 0.1064], ["O", 0.6159, 0.0073, 0.9908], ["O", 0.2075, 0.2348, 0.3129], ["Al", 0.8008, 0.47, 0.6329], ["Al", 0.9433, 0.9029, 0.8352], ["O", 0.8466, 0.5919, 0.7546], ["Al", 0.7647, 0.7481, 0.2836], ["Al", 0.0926, 0.2219, 0.0927], ["O", 0.0527, 0.52, 0.2957], ["O", 0.0025, 0.2812, 0.3643], ["O", 0.3951, 0.587, 0.4921], ["O", 0.9612, 0.3702, 0.9014], ["Al", 0.8111, 0.0486, 0.3911], ["O", 0.9448, 0.1856, 0.0505], ["O", 0.3408, 0.4383, 0.9169], ["Al", 0.6406, 0.4688, 0.8982], ["Al", 0.9139, 0.7073, 0.6702], ["O", 0.4367, 0.7163, 0.0187], ["O", 0.9921, 0.6187, 0.5531], ["O", 0.454, 0.2724, 0.3426], ["O", 0.7263, 0.3948, 0.7552], ["Al", 0.1968, 0.0334, 0.9381], ["Al", 0.3359, 0.4273, 0.507], ["O", 0.6273, 0.1099, 0.7443], ["O", 0.984, 0.9987, 0.7034], ["O", 0.1558, 0.0594, 0.5142], ["O", 0.0411, 0.9871, 0.9404], ["O", 0.8233, 0.8128, 0.6142], ["Al", 0.1603, 0.6967, 0.8079], ["O", 0.2384, 0.0313, 0.7775], ["O", 0.4921, 0.725, 0.6749], ["Al", 0.5097, 0.7697, 0.159], ["O", 0.073, 0.559, 0.8158], ["Al", 0.7148, 0.1147, 0.0661], ["O", 0.3673, 0.0351, 0.374], ["O", 0.7792, 0.4818, 0.984], ["Al", 0.0012, 0.7517, 0.0377], ["O", 0.0995, 0.219, 0.7057], ["O", 0.3421, 0.2585, 0.776], ["O", 0.3213, 0.848, 0.5488], ["Al", 0.0823, 0.1392, 0.3495], ["O", 0.5849, 0.1632, 0.4619], ["Al", 0.484, 0.0632, 0.0791], ["O", 0.4203, 0.1272, 0.9366], ["O", 0.2737, 0.4476, 0.3548], ["Al", 0.1194, 0.0643, 0.6726], ["O", 0.6604, 0.5331, 0.5651], ["O", 0.4583, 0.9194, 0.1651], ["Al", 0.7066, 0.5363, 0.4013], ["O", 0.1458, 0.7399, 0.974], ["O", 0.7582, 0.9016, 0.3598], ["O", 0.0874, 0.0916, 0.1835], ["O", 0.1958, 0.4254, 0.602], ["O", 0.6494, 0.4042, 0.3015], ["O", 0.565, 0.4961, 0.0614], ["O", 0.0021, 0.8713, 0.1459], ["O", 0.8275, 0.4418, 0.4538], ["Al", 0.6242, 0.9592, 0.8326], ["Al", 0.3388, 0.2695, 0.9549], ["O", 0.5536, 0.3308, 0.8658], ["Al", 0.4222, 0.1625, 0.4619], ["Al", 0.1278, 0.3756, 0.3156], ["O", 0.7656, 0.5913, 0.2468], ["Al", 0.2845, 0.694, 0.5385], ["O", 0.9891, 0.5933, 0.0492], ["O", 0.1977, 0.6468, 0.6555], ["O", 0.3525, 0.1173, 0.1586], ["Al", 0.4382, 0.4063, 0.7915], ["O", 0.957, 0.4112, 0.6526], ["O", 0.8115, 0.995, 0.0931], ["Al", 0.0806, 0.5219, 0.6531], ["Al", 0.0382, 0.6407, 0.4006], ["Al", 0.3131, 0.9788, 0.2152], ["O", 0.4412, 0.6788, 0.2637], ["O", 0.8445, 0.2007, 0.7464], ["Al", 0.8627, 0.3183, 0.0187], ["O", 0.7367, 0.2313, 0.9659], ["O", 0.9685, 0.0226, 0.3668]]}, "run_times": ["r²SCAN and HSE06 on the channel's crystal in our DFT code (4 atoms): 11 s on 16 vCPUs (Intel Xeon).", "melt and quench of the insulator on the channel with PET-MAD, 10 runs (307 atoms): 891 to 2,521 s each on 16 vCPUs (AMD EPYC, Intel Xeon).", "r²SCAN relaxation of the stack in our DFT code, 10 runs (397 atoms): 236 to 641 s each on 16 vCPUs (AMD EPYC, Intel Xeon).", "melt, quench and vibrations of the glass with PET-MAD, on its energy's gradient, 6 runs (125 atoms): 4,815 to 4,886 s each on 4 vCPUs (AMD EPYC).", "r²SCAN relaxation of the glass in our DFT code, 6 runs (125 atoms): 53 to 286 s each on 16 vCPUs (AMD EPYC).", "levels of the glass in our DFT code, once with HSE06 and twice with dielectric-dependent PBE0, 6 runs (125 atoms): 140 to 307 s each on 16 vCPUs (AMD EPYC, Intel Xeon)."]}